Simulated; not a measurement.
{"formula": "Mg2ZrIn4Sn", "space_group": "I4/mmm", "property": "electric field gradients and quadrupole couplings", "method": {"name": "r²SCAN", "program": "dft", "known_error": "In our tests on 74 crystals, 83 quadrupole couplings of various elements lay typically 10% from the measured ones, and within 25% four times in five, though small ones can be far off."}, "notes": ["The gradients are for atoms at rest. Vzz is the tensor's principal value of largest size. A coupling is the size of eQVzz/h, for the isotope's tabulated quadrupole moment Q (Stone, IAEA, INDC(NDS)-0833, 2021).", "Spin–orbit coupling is left out, which can move the gradients at and beside In and Sn. In our tests it moved some heavy elements' by next to nothing, and Bi's in Bi₂Se₃ by over half."], "caution": "Some of these results are doubtful; see the notes after them.", "values": {"sites": {"Mg": {"Vzz_1e21_V_per_m2": -1.22, "asymmetry": 0.3, "isotope": "25Mg", "quadrupole_coupling_size_MHz": 5.87, "highest_NQR_line_MHz": 1.73}, "Zr": {"Vzz_1e21_V_per_m2": 0.92, "asymmetry": 0.0, "isotope": "91Zr", "quadrupole_coupling_size_MHz": 3.91, "highest_NQR_line_MHz": 1.17}, "In": {"Vzz_1e21_V_per_m2": -13.9, "asymmetry": 0.11, "Vzz_axis": "towards a neighbouring Zr", "isotope": "115In", "quadrupole_coupling_size_MHz": 259, "highest_NQR_line_MHz": 43.2}, "Sn": {"Vzz_1e21_V_per_m2": 2.19, "asymmetry": 0.0}}}, "structure": {"cell": {"a": 6.453, "c": 8.866}, "sites": [["Mg", "4c", 0, 0.5, 0], ["Zr", "2a", 0, 0, 0], ["In", "8f", 0.25, 0.25, 0.25], ["Sn", "2b", 0, 0, 0.5]], "relaxed_in": "r²SCAN", "starting_structure": "a calculated one from the Alexandria database"}, "ground_state": {"method": "r²SCAN", "program": "dft", "energy_above_hull_meV_per_atom": 140, "magnetic_order": "none"}, "notes_on_the_results": {"notes": ["Among the atoms of In, Vzz lies along 4 different directions.", "By Löwdin's projections, In's p orbital along the axis of Vzz holds 0.96 electrons, and the two across it 0.71 each on average. These counts move charge from anions to cations, so they compare only between sites with like neighbours, and to about 0.03 electron. In our tests such counts followed large changes of a gradient, but not always those of about 10%.", "At Mg, Zr and Sn, a coarser mesh of k-points may change the gradient by up to a quarter, or by 0.04 × 10²¹ V/m² where it is small."]}, "run_times": {"this_property": ["r²SCAN single point with electric field gradients (8 atoms, 13×13×13 k-mesh): 16 s on 16 vCPUs (Intel Xeon).", "r²SCAN single point with electric field gradients (8 atoms, 10×10×10 k-mesh): 24 s on 4 vCPUs (Intel Xeon).", "r²SCAN single point (8 atoms, 8×8×8 k-mesh): 22 s on 4 vCPUs (Intel Xeon).", "Together these used 7.3 vCPU-minutes."]}}